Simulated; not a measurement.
{"material": "amorphous B₅₆N₄₄ at 3.434 g/cm³", "family": "covalent amorphous films", "design": {"base": "B", "second": "N", "second_percent": 44, "third": null, "third_percent": 0, "fourth": null, "fourth_percent": 0, "packing": 99}, "nominal_atomic_percent": {"B": 56.0, "N": 44.0}, "method": "One cell of this glass, which learned potentials quenched from the melt and DFT then relaxed. One cell's values scatter about the glass's. Springs hindered gas molecules from forming while it was hot, and where there is Si they also hinder any O from bonding to C or H. The density is an input. So fast a quench leaves far more dangling bonds than a real film has, and the composition may really crystallise or unmix. VASP then calculated the cells in r²SCAN+rVV10 at one k-point, without spin. A cell counts as relaxed if no force is over 0.15 eV/Å. A learned potential proposes how the ions follow a strain or a field, and directions in which it slides are pinned. That can leave one cell's modulus a fifth too high. The moduli are Voigt's averages, an upper bound. Neighbours are counted within 0.4 Å of the sum of their covalent radii but not across four-membered rings, and their means are over the atoms other than hydrogen. The mean bond length averages each kind of bond's median, and leaves out bonds to hydrogen. The formation energy is from the elements' crystals and molecules, whose runs had their own cutoff and k-meshes, with no correction. The electrons' responses are plain r²SCAN's. The spectrum is of independent electrons on a finer mesh, with the empty bands raised by HSE06's shift. The index is at 633 nm, from ε∞ in a finite field, with that spectrum's dispersion. A defect's absorption can pull a cell's index below √ε∞.", "check_against_measurements": {"summary": "Against measurements on deposited films, at their measured densities, this method's mean error, and its root-mean-square error in a change, were: Young's modulus 15% high and 31% (9 cases, and 4 with no value); index 31% high and 76% (10 cases, and 7 with no value); dielectric constant κ 4% low and 23% (13 cases, and 1 with no value). Over amorphous materials of all sorts, they were 1% high and 2% for 50 bond lengths, and 1% high and 13% for 53 coordination numbers. The index did no better than predicting no change. No formation energy or thermal conductivity was compared.", "properties": {"Young's modulus": {"bar": "missed, with an error in a change of 31%, against a bar of 22% and 143% for predicting no change", "least_change_taken_as_resolved": "37%"}, "dielectric constant κ": {"bar": "missed, with an error in a change of 23%, against a bar of 15% and 40% for predicting no change", "least_change_taken_as_resolved": "27%"}, "mean bond length": {"bar": "missed, with an error in a change of 2.7% among films, against a bar of 2% and 22% for predicting no change", "least_change_taken_as_resolved": "4%"}, "mean coordination number": {"bar": "missed, with an error in a change of 13% (15% among films), against a bar of 10% and 69% for predicting no change", "least_change_taken_as_resolved": "17%"}}, "failed": {"refractive index": "an error in a change of 76%, against a bar of 3.5% and 18% for predicting no change"}}, "atoms_in_the_cell": {"B": 56, "N": 44}, "density_g_per_cm3": 3.434, "youngs_modulus_gpa": 725.765, "mean_coordination": 4.06, "mean_bond_length_angstrom": 1.554, "formation_energy_ev_per_atom": -0.659, "pressure_gpa": 34.274, "static_dielectric_constant": 9.12, "refractive_index": 2.408, "bulk_modulus_gpa": 416.421, "shear_modulus_gpa": 300.021, "electronic_dielectric_constant": 5.699, "hse06_gap_between_levels_at_gamma_ev": 1.294, "failures": [], "structure_from_the_learned_potential": {"cubic_cell_side_angstrom": 8.391, "positions_angstrom": {"B": [[4.336, 0.446, 5.581], [4.286, 7.667, 7.684], [4.705, 6.616, 5.335], [2.864, 5.114, 3.027], [8.187, 1.878, 6.839], [2.065, 6.5, 8.281], [5.336, 4.349, 5.154], [1.23, 5.29, 2.236], [7.067, 3.728, 0.695], [6.636, 6.653, 7.526], [5.751, 7.711, 3.132], [6.396, 3.234, 3.139], [4.085, 5.277, 0.098], [0.15, 2.692, 4.59], [3.54, 0.541, 1.577], [1.385, 1.3, 2.839], [2.984, 7.714, 3.492], [2.708, 1.51, 4.669], [1.133, 7.879, 1.722], [4.336, 1.825, 3.526], [5.162, 3.134, 7.429], [3.057, 2.866, 1.819], [2.224, 0.711, 0.188], [2.155, 1.162, 6.926], [3.696, 2.846, 5.729], [4.196, 6.609, 1.577], [6.614, 5.45, 4.153], [5.358, 2.04, 1.177], [3.622, 3.774, 7.823], [6.027, 8.055, 1.154], [0.497, 3.416, 2.276], [7.597, 8.36, 3.051], [7.803, 1.402, 1.011], [0.537, 5.177, 4.712], [3.095, 5.176, 6.269], [7.705, 6.054, 2.077], [0.105, 2.939, 0.801], [6.143, 0.713, 7.421], [6.335, 0.924, 3.061], [0.353, 4.564, 0.17], [0.717, 6.717, 4.011], [6.14, 2.005, 5.318], [3.784, 0.743, 8.152], [6.914, 7.716, 5.353], [7.303, 4.118, 6.558], [0.269, 8.084, 7.436], [0.942, 0.107, 4.939], [2.801, 4.428, 0.793], [1.475, 2.261, 0.085], [8.175, 4.799, 3.252], [5.07, 4.444, 2.118], [0.499, 5.83, 6.316], [2.373, 7.339, 5.976], [2.236, 3.649, 3.837], [1.389, 3.613, 6.399], [6.295, 5.355, 0.011]], "N": [[1.976, 7.371, 4.521], [5.142, 3.042, 5.899], [5.98, 3.331, 1.662], [2.854, 3.823, 6.529], [1.216, 1.408, 4.356], [3.535, 6.635, 0.11], [6.406, 1.086, 1.538], [1.129, 3.802, 4.918], [1.789, 2.774, 2.637], [3.931, 7.554, 6.147], [3.446, 6.397, 2.865], [3.815, 0.511, 4.144], [4.275, 5.344, 5.532], [8.073, 7.859, 4.41], [1.342, 0.023, 6.395], [7.805, 6.987, 6.706], [3.593, 4.214, 2.127], [2.005, 6.13, 6.712], [5.082, 1.722, 8.066], [7.545, 2.431, 5.71], [7.868, 3.26, 3.37], [5.186, 5.507, 1.085], [4.726, 7.922, 1.841], [1.602, 5.257, 0.712], [7.665, 0.908, 7.779], [6.705, 4.87, 5.512], [3.304, 1.469, 6.076], [5.617, 4.484, 3.593], [5.819, 2.029, 3.826], [6.398, 3.91, 7.75], [5.832, 7.768, 8.019], [6.851, 7.255, 2.192], [2.73, 3.022, 0.383], [0.718, 6.634, 2.478], [1.157, 2.292, 6.964], [4.098, 1.841, 2.049], [3.382, 2.825, 4.289], [1.313, 7.778, 0.214], [7.58, 5.311, 0.788], [5.893, 6.88, 4.482], [0.215, 0.643, 2.094], [2.343, 0.137, 2.413], [0.29, 4.527, 7.037], [5.917, 0.604, 5.876]]}}, "structure_relaxed_by_dft": {"cubic_cell_side_angstrom": 8.391, "positions_angstrom": {"B": [[4.353, 0.443, 5.59], [4.333, 7.653, 7.708], [4.733, 6.621, 5.36], [2.968, 5.052, 3.094], [8.222, 1.844, 6.839], [2.085, 6.486, 8.254], [5.366, 4.347, 5.141], [1.128, 5.38, 2.155], [7.003, 3.397, 0.608], [6.834, 6.609, 7.745], [5.69, 7.798, 3.154], [6.391, 3.205, 3.14], [4.166, 5.262, 0.085], [0.163, 2.682, 4.593], [3.542, 0.509, 1.594], [1.399, 1.305, 2.845], [2.969, 7.686, 3.492], [2.721, 1.518, 4.685], [1.123, 7.911, 1.716], [4.346, 1.809, 3.527], [5.139, 3.135, 7.423], [3.05, 2.838, 1.809], [2.219, 0.701, 0.208], [2.204, 1.165, 6.956], [3.704, 2.87, 5.724], [4.203, 6.591, 1.575], [6.551, 5.506, 4.113], [5.328, 2.006, 1.19], [3.604, 3.764, 7.837], [6.015, 8.076, 1.194], [0.464, 3.301, 2.264], [7.647, 0.084, 3.09], [7.788, 1.424, 0.986], [0.192, 5.097, 4.759], [3.082, 5.179, 6.209], [7.656, 6.15, 2.009], [0.109, 3.026, 0.778], [6.17, 0.669, 7.445], [6.335, 0.921, 3.116], [0.269, 4.664, 0.131], [0.66, 6.719, 4.042], [6.14, 2.006, 5.332], [3.792, 0.747, 8.128], [6.926, 7.726, 5.37], [7.339, 4.035, 6.541], [0.302, 8.065, 7.432], [0.958, 0.11, 4.959], [2.775, 4.4, 0.778], [1.443, 2.256, 0.099], [8.146, 4.813, 3.139], [5.07, 4.416, 2.109], [0.478, 5.86, 6.31], [2.386, 7.343, 5.974], [2.214, 3.696, 3.85], [1.381, 3.617, 6.402], [6.257, 5.275, 0.019]], "N": [[1.963, 7.325, 4.523], [5.156, 3.064, 5.903], [5.968, 3.305, 1.66], [2.847, 3.844, 6.532], [1.23, 1.407, 4.361], [3.566, 6.585, 0.077], [6.396, 1.091, 1.536], [1.084, 3.829, 4.918], [1.786, 2.787, 2.633], [3.952, 7.554, 6.158], [3.412, 6.349, 2.844], [3.809, 0.496, 4.163], [4.317, 5.339, 5.559], [8.091, 7.885, 4.434], [1.375, 0.033, 6.408], [7.822, 6.99, 6.696], [3.589, 4.197, 2.07], [2.002, 6.126, 6.682], [5.068, 1.716, 8.061], [7.549, 2.457, 5.74], [7.863, 3.256, 3.353], [5.222, 5.478, 1.111], [4.69, 7.897, 1.856], [1.592, 5.252, 0.719], [7.694, 0.89, 7.777], [6.877, 4.861, 5.449], [3.327, 1.486, 6.085], [5.615, 4.487, 3.579], [5.794, 2.059, 3.854], [6.414, 3.86, 7.751], [5.869, 7.732, 8.086], [6.849, 7.327, 2.25], [2.712, 3.002, 0.372], [0.71, 6.689, 2.496], [1.175, 2.284, 6.955], [4.08, 1.817, 2.054], [3.357, 2.833, 4.295], [1.332, 7.75, 0.219], [7.625, 5.752, 0.549], [5.897, 6.883, 4.494], [0.234, 0.686, 2.074], [2.346, 0.128, 2.417], [0.303, 4.537, 7.027], [5.936, 0.594, 5.899]]}}, "run_times": ["melt and quenches on learned NEPs in LAMMPS, and an anneal on PET-MAD-S 1.6, 6 runs (100 atoms): 6,273 to 6,446 s each on 4 vCPUs (AMD EPYC).", "r²SCAN+rVV10 relaxation in VASP, 4 runs (100 atoms): 381 to 1,038 s each on 16 vCPUs (AMD EPYC).", "r²SCAN response to a field in VASP, 3 runs (100 atoms): 416 to 973 s each on 16 vCPUs (AMD EPYC).", "r²SCAN+rVV10 force constants in VASP, 2 runs (100 atoms): 483 to 561 s each on 16 vCPUs (AMD EPYC).", "r²SCAN+rVV10 elastic constants in VASP, 4 runs (100 atoms): 419 to 735 s each on 16 vCPUs (AMD EPYC, Intel Xeon).", "HSE06 levels in VASP, 3 runs (100 atoms): 52 to 63 s each on 16 vCPUs (AMD EPYC, Intel Xeon).", "r²SCAN optical spectrum in VASP, 3 runs (100 atoms): 153 to 284 s each on 16 vCPUs (AMD EPYC, Intel Xeon).", "r²SCAN+rVV10 force constants in VASP, with no result: 760 s on 16 vCPUs (AMD EPYC)."]}